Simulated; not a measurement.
{"formula": "RhP2", "space_group": "Pnnm", "property": "Bader charges", "method": {"name": "r²SCAN, with Bader's analysis of the density", "program": "our DFT code", "known_error": "In our tests on over 100 crystals, our DFT code's and VASP's mean charges of an element differed by 0.01 e in the median, and by about 0.3 e at most, in perchlorates, where our DFT code's match a calculation with all the electrons."}, "notes": ["A Bader charge is not an oxidation state: in a salt it's usually smaller, and in an alloy it also counts how the atoms share the space.", "Our own script averages the atoms' charges, and gives any maximum of the density on a bond between two like atoms of a non-metal or metalloid to those atoms.", "Electrons between the atoms, as in an electride, count as an atom's unless the density has a maximum there."], "caution": "The crystal's structure or ground state is in some doubt; see the notes after the results.", "values": {"mean_charges_e": {"Rh": 0.0, "P": 0.0}, "mean_basin_volumes_Å3": {"Rh": 14.9, "P": 15.4}}, "structure": {"cell": {"a": 4.862, "b": 5.808, "c": 3.24}, "sites": [["Rh", "2a", 0, 0, 0], ["P", "4g", 0.1733, 0.3775, 0]], "relaxed_in": "r²SCAN", "starting_structure": "a calculated one from the Alexandria database"}, "ground_state": {"method": "r²SCAN", "program": "our DFT code", "energy_above_hull_meV_per_atom": 62, "magnetic_order": "none"}, "notes_on_the_results": {"notes": ["The remaining notes are on the crystal's structure and ground state.", "The crystal lies 62 meV per atom above another structure of this formula, one from the Materials Project in space group P2_1/c."]}, "run_times": {"this_property": ["Our DFT code, r²SCAN single point with Bader charges (6 atoms, 924 k-points): 23 s on 4 vCPUs (Intel Xeon)."]}}